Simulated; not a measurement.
{"formula": "Ac4Al3VO12", "space_group": "Im-3m", "property": "relaxed structure and formation energy", "method": {"name": "r²SCAN+U (U = 1 eV on V)", "program": "dft", "known_error": "On oxides and halides with a U in our tests, it missed measured formation enthalpies by 0.03 eV per atom and volumes by 1% on average."}, "notes": ["A learned potential took the relaxation's first steps, and DFT finished it. No distortion of lower symmetry was looked for, except any that an order of spins or orbitals brings, so the crystal may be unstable against one.", "The values with spin–orbit coupling rest on a further run, with no atom moved and the spins started along c. All the others leave it out.", "The hull is built from a list of measured and predicted phases of these elements, in the same method. Most of those were relaxed by a learned potential and then loosely by DFT, which in a few left the potential's cell as it was.", "The energies of the metals with a U, and of O₂, F₂ and Cl₂, each have a shift that is fitted to measured formation enthalpies.", "A label such as O1 counts that element's sites, in the structure's order.", "The formation energy is relative to fcc Al, fcc Ac, V's fitted energy and O₂'s fitted energy.", "Our list of phases has no other structure of this formula, so none was compared.", "Actinium has no stable isotope, so this crystal is radioactive.", "In our tests on oxides, the gap in r²SCAN with a U missed measured ones by 0.5 eV on average, and was about as often too wide as too narrow.", "r²SCAN+U can choose the wrong magnetic order, or give one to a crystal that really has none."], "caution": "Some of these results are doubtful; see the notes after them.", "values": {"formation_energy_eV_per_atom": -3.576, "energy_above_hull_meV_per_atom": 4, "band_gap_eV": 1.51, "density_g_per_cm3": 8.68, "volume_Å3_per_atom": 11.79, "magnetic_order": "ferromagnetic", "kind_of_order_is_decided_in_this_method": false, "net_moment_μB_per_formula_unit": 2.0, "formation_energy_with_spin_orbit_eV_per_atom": -3.571, "band_gap_with_spin_orbit_eV": 1.51, "dimensions_of_bonding": 3, "is_polar": false, "nearest_neighbours_Å": {"Al–O": 1.89, "V–O": 2.0, "Ac–O": 2.75}, "neighbours": {"Al": "6 O (2 at 1.89 and 4 at 1.95 Å) [AlO₆ octahedron]", "Ac": "12 O at 2.75 Å [AcO₁₂ cuboctahedron]", "V": "6 O at 2.00 Å [VO₆ octahedron]", "O1": "2 Al at 1.95 Å (180° apart) and 4 Ac at 2.75 Å", "O2": "1 Al at 1.89 Å, 1 V at 2.00 Å (Al–O–V 180°) and 4 Ac at 2.75 Å"}, "shortest_distances_of_other_pairs_Å": {"Al–Ac": 3.37, "Ac–V": 3.37, "Al–Al": 3.89, "Al–V": 3.89, "Ac–Ac": 3.89}, "lowest_mixture_of_other_formulas": [{"formula": "AcAlO3", "space_group": "Pm-3m", "share_of_atoms": 0.75, "formation_energy_eV_per_atom": -3.686, "structure_is_from": "the Materials Project"}, {"formula": "AcVO3", "space_group": "Pnma", "share_of_atoms": 0.25, "formation_energy_eV_per_atom": -3.262, "structure_is_by_analogy": true}], "energy_above_that_mixture_meV_per_atom": 4}, "structure": {"cell": {"a": 7.783}, "sites": [["Al", "6b", 0, 0.5, 0.5], ["Ac", "8c", 0.25, 0.25, 0.25], ["V", "2a", 0, 0, 0], ["O", "12d", 0.25, 0, 0.5], ["O", "12e", 0.2573, 0, 0]], "relaxed_in": "r²SCAN+U (U = 1 eV on V)", "before_relaxation": {"source": "a calculated one from the Alexandria database", "space_group": "Im-3m", "cell": {"a": 7.837}, "sites": [["Al", "6b", 0, 0.5, 0.5], ["Ac", "8c", 0.25, 0.25, 0.25], ["V", "2a", 0, 0, 0], ["O", "12d", 0.25, 0, 0.5], ["O", "12e", 0.2581, 0, 0]]}}, "notes_on_the_results": {"notes": ["The lowest orders that were compared lie within 1 meV per magnetic atom of each other, so in this method the crystal would order only below about 10 K, if at all, unless other pairs of spins couple more strongly.", "Through its 6 O, Al shares faces with 8 Ac, and corners with 4 Al (Al–O–Al 180°) and 2 V. Through its 12 O, Ac shares faces with 6 Al, 6 Ac and 2 V, and corners with 12 Ac. Through its 6 O, V shares faces with 8 Ac, and corners with 6 Al.", "The magnetic order is undecided, since the lowest states are too close to rank with confidence.", "Occupations of the d shells' natural orbitals, out of 1 for each spin, with U = 1 eV on V: V, majority 0.98 × 2, 0.24 × 2, 0.15 and minority 0.21 × 2, 0.11, 0.09 × 2.", "The electrons with a U may settle in several states, and this is the lowest that a search found in this cell. The orbitals with a U have less symmetry than the starting structure, and the atoms were free to follow.", "Whether the band gap is direct is left open, since the calculated cell is nearly 4 copies of a smaller one, whose bands it folds together."]}, "run_times": {"relaxation_and_ground_state": ["The learned potential PET-OMat, first guess at the structure, which DFT may not use (20 atoms): 8 s on 4 vCPUs (AMD EPYC).", "r²SCAN+U single point, 15 runs: from 11 s (20 atoms, 3×3×3 k-mesh, light settings) to 1.9 min (20 atoms, 54 k-points, spin-polarised) on 4 vCPUs (Intel Xeon), summing to 15 min.", "r²SCAN+U single point (40 atoms, 16 k-points, spin-polarised, light settings): 25 s on 16 vCPUs (Intel Xeon).", "r²SCAN+U search for the lowest filling of the orbitals, 3 runs (20 atoms, 3×3×3 k-mesh, spin-polarised, light settings): 25 s to 10 min each on 4 vCPUs (Intel Xeon), summing to 16 min.", "r²SCAN+U relaxation, 5 runs (spin-polarised): from 50 s (20 atoms, 6×6×6 k-mesh, 2 steps) to 3.6 min (40 atoms, 108 k-points, 2 steps) on 16 vCPUs (Intel Xeon), summing to 9.1 min.", "r²SCAN+U single point with band energies, 3 runs (20 atoms, 6×6×6 k-mesh, spin-polarised): from 38 s (bands at 12 k-points) to 55 s (bands at 33 k-points) on 16 vCPUs (Intel Xeon), summing to 2.3 min.", "r²SCAN+U single point with band energies (20 atoms, 3×3×3 k-mesh, bands at 13 k-points, spin-polarised): 40 s on 4 vCPUs (Intel Xeon).", "r²SCAN+U+SOC single point with band energies (20 atoms, 3×3×3 k-mesh, bands at 13 k-points): 1.9 min on 16 vCPUs (Intel Xeon).", "Together these used 5.7 vCPU-hours."]}}